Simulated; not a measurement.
{"formula": "AgAu4Zn3", "space_group": "I4/mmm", "property": "electric field gradients and quadrupole couplings", "method": {"name": "r²SCAN", "program": "dft", "known_error": "These runs use's own PAW data, which differ from the ground state's."}, "notes": ["The gradients are for atoms at rest. Vzz is the tensor's principal value of largest size. A coupling is the size of eQVzz/h, for the isotope's tabulated quadrupole moment Q (Stone, IAEA, INDC(NDS)-0833, 2021). A site's number counts its element's sites in the structure's order.", "Spin–orbit coupling is left out, which can move the gradients at and beside Au. In our tests it moved some heavy elements' by next to nothing, and Bi's in Bi₂Se₃ by over half."], "caution": "Some of these results are doubtful; see the notes after them.", "values": {"sites": {"Ag": {"Vzz_1e21_V_per_m2": -2.38, "asymmetry": 0.0}, "Au": {"Vzz_1e21_V_per_m2": 6.21, "asymmetry": 0.93, "Vzz_axis": "along c", "isotope": "197Au", "quadrupole_coupling_size_MHz": 82.1, "highest_NQR_line_MHz": 46.6}, "Zn1": {"Vzz_1e21_V_per_m2": 0.1, "asymmetry": 0.0, "isotope": "67Zn", "quadrupole_coupling_size_MHz": 0.289, "highest_NQR_line_MHz": 0.087}, "Zn2": {"Vzz_1e21_V_per_m2": -0.56, "asymmetry": 0.0, "isotope": "67Zn", "quadrupole_coupling_size_MHz": 1.66, "highest_NQR_line_MHz": 0.498}}}, "structure": {"cell": {"a": 4.212, "c": 14.52}, "sites": [["Ag", "2a", 0, 0, 0], ["Au", "8g", 0, 0.5, 0.1317], ["Zn", "2b", 0, 0, 0.5], ["Zn", "4e", 0, 0, 0.2482]], "relaxed_in": "r²SCAN", "starting_structure": "a calculated one from the Alexandria database"}, "ground_state": {"method": "r²SCAN", "program": "dft", "energy_above_hull_meV_per_atom": 16, "magnetic_order": "none"}, "notes_on_the_results": {"notes": ["At Au, a coarser mesh of k-points changes the gradient by 9%.", "By Löwdin's projections in the DFT code, Au's d orbitals hold 9.79 electrons, and dxy + dx²−y² − (dxz + dyz)/2 − dz² is 0.00, with z along the axis of Vzz. These counts move charge from anions to cations, so they compare only between sites with like neighbours, and to about 0.03 electron. A positive imbalance makes Vzz more positive, but uneven p orbitals, which aren't counted, often outweigh it.", "The gradient at Au is less sure than the known error says. Those of linear gold(I) were 11 to 38% too small, and those of square-planar gold(III) up to 1.9 mm/s off, most of all where the measured one is near zero.", "At Ag, Zn1 and Zn2, a coarser mesh of k-points may change the gradient by up to a quarter, or by 0.04 × 10²¹ V/m² where it is small.", "Where the asymmetry is near 1, Vzz's sign and axis say little."]}, "run_times": {"this_property": ["r²SCAN single point with electric field gradients (8 atoms, 3,087 k-points): 27 s on 4 vCPUs (Intel Xeon).", "r²SCAN single point with electric field gradients on a coarser k-mesh as a check (8 atoms, 1,728 k-points): 13 s on 4 vCPUs (AMD EPYC).", "r²SCAN single point (8 atoms, 800 k-points): 25 s on 4 vCPUs (AMD EPYC).", "Together these used 4.3 vCPU-minutes."]}}